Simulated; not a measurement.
{"formula": "NdVO4", "space_group": "I4_1/amd", "property": "the gap and the moments in a hybrid functional", "method": {"name": "a hybrid functional, starting from the crystal as relaxed in r²SCAN", "program": "dft", "settings": {"hybrid": "r2SCANh"}, "run_in": "r²SCANh", "as_run": ["The DFT code calculated the crystal as relaxed in r²SCAN, with no atom moved, in r²SCANh, which has 10% exact exchange at every range, with the rest of exchange and correlation from r²SCAN."], "in_general": "Bands and any moments are made self-consistent in the hybrid from the ground state's magnetic order, with atoms held and without spin–orbit coupling. The less a crystal screens, the more exact exchange it needs. In our tests against 125 nonmagnetic solids' measured gaps, HSE06 was mostly nearer where PBE0 gave under 5 eV, which averaged 0.5 too wide. PBE0 was nearer above. Beyond 6.5 eV both fell short. The DFT code gives the levels and the moments, and our own scripts find the band edges among them.", "caveats": ["The 4f electrons of Nd are held in the core, so these bands lack their levels, some of which may really lie inside a gap.", "Our PAW files hold the 4f electrons of Nd in the core, as those of a trivalent ion, so its 4f moments and levels are left out unless a method treats that shell by name."]}, "notes": ["The DFT code calculated the crystal as relaxed in r²SCAN, with no atom moved, in r²SCANh, which has 10% exact exchange at every range, with the rest of exchange and correlation from r²SCAN.", "The 4f electrons of Nd are held in the core, so these bands lack their levels, some of which may really lie inside a gap."], "values": {"band_gap_by_r²SCANh_in_eV": 4.24}, "structure": {"origin_choice": 2, "cell": {"a": 7.362, "c": 6.437}, "sites": [["Nd", "4a", 0, 0.75, 0.125], ["V", "4b", 0, 0.25, 0.375], ["O", "16h", 0, 0.0708, 0.2062]], "relaxed_in": "r²SCAN", "starting_structure": "a measured one from the Crystallography Open Database"}, "notes_on_the_results": {"notes": ["Band gap (r²SCANh): 4.24 eV, direct, at Γ. r²SCAN's own gap is 3.38 eV, and direct."]}, "run_times": {"this_calculation": ["r²SCANh single point with band energies (12 atoms, 3×3×3 k-mesh, bands at 5 k-points): 42 s on 16 vCPUs (Intel Xeon)."]}}